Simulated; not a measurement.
{"formula": "K3AcPu2Te6", "space_group": "C2/m", "property": "magnetic ground state among collinear orders", "method": {"name": "r²SCAN+rVV10", "program": "dft", "known_error": "On compounds of Ce, Yb and the actinides in our tests, it told rightly whether a magnet has a net moment or is an antiferromagnet in 29 of 41, and gave moments to 30 of 43 that have no magnetic order."}, "notes": ["The moments are spins alone, and a site's is that within a sphere whose radius is about 0.4 of its atom's shortest bond.", "A label such as Te1 counts that element's sites, in the structure's order.", "The values with spin–orbit coupling rest on a further run, with no atom moved and the spins started along c. All the others leave it out. A small change in an actinide's spin doesn't show that the coupling matters little.", "A partly filled 5f shell has several states in r²SCAN, and a calculation can end in one that is up to 0.1 eV per atom above the lowest, with another gap and another ranking of the magnetic orders.", "The moments on plutonium are the spins alone, without the orbital moment, which opposes the spin and is usually as large or larger. The real moments on plutonium, and their order, may be quite different, or they may vanish. With five 5f electrons plutonium's real moment is about 1 μB at most, and with six it is zero, so a larger spin here doesn't mean a larger real moment.", "With moments on an open 5f shell, the gap in r²SCAN+rVV10 was typically one to two thirds of HSE06's in our tests, both without spin–orbit coupling, which may narrow them."], "caution": "Some of these results are doubtful; see the notes after them.", "values": {"magnetic_order": "antiferromagnetic", "kind_of_order_is_decided_in_this_method": false, "net_moment_μB_per_formula_unit": 0.0, "site_moments_μB": {"Pu": [4.98, -4.98], "Te1": [0.05, -0.05], "Te2": [0.05, -0.05, 0.0]}, "with_spin_orbit": {"sizes_of_spin_moments_μB": {"Pu": 4.8}}, "without_it_on_the_same_k_points": {"sizes_of_spin_moments_μB": {"Pu": 4.98}}, "list_of_orders": [{"order": "spins opposed in none of the Pu–Pu pairs at 4.64 Å, all at 4.72 Å and all at 8.48 Å", "energy_meV_per_magnetic_atom": -1.3}, {"order": "spins opposed in none of the Pu–Pu pairs at 4.64 Å, all at 4.72 Å and none at 8.48 Å", "energy_meV_per_magnetic_atom": -0.8}, {"order": "spins opposed in none of the Pu–Pu pairs at 4.64 Å, none at 4.72 Å and all at 8.48 Å", "energy_meV_per_magnetic_atom": -0.4}, {"order": "parallel spins", "energy_meV_per_magnetic_atom": 0}, {"order": "the ground state's order (spins opposed in half of the Pu–Pu pairs at 4.64 Å, none at 4.72 Å and half at 8.48 Å)", "energy_meV_per_magnetic_atom": 2.5}, {"order": "spins opposed in all of the Pu–Pu pairs at 4.64 Å, all at 4.72 Å and all at 8.48 Å", "energy_meV_per_magnetic_atom": 2.6}]}, "structure": {"cell": {"a": 8.081, "b": 14.017, "c": 8.494, "beta": 108.52}, "sites": [["K", "2a", 0, 0, 0], ["K", "4g", 0, 0.3368, 0], ["Ac", "2d", 0, 0.5, 0.5], ["Pu", "4h", 0, 0.1672, 0.5], ["Te", "4i", 0.2264, 0, 0.7181], ["Te", "8j", 0.2467, 0.3269, 0.7188]], "relaxed_in": "r²SCAN+rVV10", "starting_structure": "a calculated one from the Alexandria database"}, "ground_state": {"method": "r²SCAN+rVV10", "program": "dft", "energy_above_hull_meV_per_atom": 4}, "notes_on_the_results": {"notes": ["The lowest orders lie so close that the rougher and the final runs rank them differently, so the kind of order isn't decided.", "By their coarse meshes of k-points, the list's energies can be several meV off.", "Spins are opposed in half of the Pu–Pu pairs at 4.66 Å and in none at 4.69 Å. The spins form (1 1 −1) layers 2.0 to 4.0 Å apart, two up and two down.", "This is the lowest state found from ten collinear starts. The list's distances and energies, per Pu, are from rougher runs with fewer k-points, on the structure relaxed from parallel spins. With the two compared states relaxed and with the full k-points, this state lies 1.6 meV per Pu below parallel spins. The order that is lowest in the list ends 0.7 meV per Pu above this one. The list leaves out further states, from +1.8 up.", "In its magnetic order, a distortion strains the crystal by up to 0.5%, which is averaged out in the structure that is given.", "The ground state's band edges weren't searched for again with spin–orbit coupling, so its gap with that may be too wide."]}}